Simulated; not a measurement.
{"step": "BN(C(CH3)(NCH3))(CH3)* → Me-amd* + B*", "abbreviations": {"Me-amd": "N,N'-dimethylacetamidinate, C4H9N2"}, "face": "Ni(111)", "about": "Part of a network of reactions for the thermal atomic layer deposition of Ni on itself. The slab was cut from the crystal at rev-vdW-DF2's lattice (a = 3.497 Å), and is 6.1 Å thick, with its lowest 50% of atoms held. It's a magnet in rev-vdW-DF2, with up to 0.7 μB on an atom, and the learned potentials that proposed its structures take no spin. In rev-vdW-DF2's tests of this slab with Cl, CO and an adatom, a finer k-mesh than the energies' moved an energy of adsorption by up to 0.01 eV (0.8%), a wider cell (where the site was the same) by 0.007 eV (0.4%), and more held layers by 0.01 eV (0.6%), where the percentages are of those energies' mean size. r²SCAN+rVV10 makes the clean slab a stronger magnet than rev-vdW-DF2 does (0.81 μB an atom against 0.65), and can stand apart on it: counted from CH₄ and H₂, it puts a C atom 0.48 eV higher, against at most 0.13 on the pure metals without spin.", "method": "Plane-wave PAW DFT in our DFT code. rev-vdW-DF2 made the structures and vibrations, from starts that learned potentials proposed, and r²SCAN+rVV10, optB88-vdW and RPBE are single points on those structures. optB88-vdW is close kin to rev-vdW-DF2, so their agreement shows little, and RPBE has no dispersion, so it binds large fragments too weakly. A star marks what is adsorbed. Each fragment is alone in its cell on a clean face, where a film that grows is crowded and rough. Energies are electronic, with no zero-point energy unless they say so. The slab is Ni64, with its lowest 32 atoms held, in a cell of 0.85 nm² by 25 Å, with a dipole correction. Its k-mesh is 2×2 shifted for structures and 3×3 shifted for energies, which are extrapolated from a Gaussian smearing of 0.2 eV. Each energy had a search for lower electronic states. rev-vdW-DF2's also tested for a magnet, and the other methods have spin only where it found one. Wavenumbers are with the slab held still, so by the reduced mass the stretch of a bond to one of its atoms is too low, by up to about half where that atom is much the lighter. Reactants and products are each at their lowest found, and apart, from runs that aren't among those timed here. Atoms count as bonded within 1.22 times the sum of their covalent radii plus 0.1 Å, and hollows of different stacking aren't told apart.", "search": "The learned potential PET-MAD began 18 scans and 40 guesses with the bonds half made, and refined the lowest, which it also tried at 24 other places. Another learned potential climbed from 32 copies of the lowest tops. DFT tried 4 of the lowest paths, and a lower one may exist. Moves between sites and conformers are taken to be faster than the step. One calculator jumped between all these structures, which is the likely cause of any warning on its trajectory's energy.", "known_errors": ["Against 15 barriers of small molecules on Ru, Rh, Ir and NiAl, derived from measurements (three are those of functionals that match molecular beams, one of them RPBE), the mean absolute error was 0.41 eV (46% of the mean size) in rev-vdW-DF2, 0.50 (55%) in r²SCAN+rVV10, 0.35 (39%) in optB88-vdW and 0.16 (18%) in RPBE. On average rev-vdW-DF2 put the 7 from the gas 0.56 eV (77%) too low, the 5 splittings on the surface 0.29 eV (31%) too low and the 3 recombinations 0.28 eV (22%) too high. In rev-vdW-DF2, 29 differences between them of over 0.2 eV (0.87 on average) were 58% off, and 86% had the right sign. So rev-vdW-DF2 missed our pass mark (0.2 eV and 25%, with differences under 50% off and 85% right in sign). RPBE met it. Trends between faces are barely tested. No measured case had a halogen, a precursor or a large ligand, or was on Mo or a silicide.", "A random 162 steps were searched again on PET-MAD alone, about three times as hard and from another seed. In rev-vdW-DF2 its top was over 0.1 eV lower (about 14% of a typical barrier) in 24, and that much higher in 11. Only 10 of the lower ones were converged saddles that lead to the products, and those were at most 0.5 eV lower.", "As a test of the program alone, VASP made r²SCAN+rVV10 single points on the same structures for 1099 steps of smaller fragments without spin. Its barriers differed from our DFT code's by a mean 0.004 eV (0.6% of their mean size), and by at most 0.03."], "outcome": "The top is a saddle that was converged on DFT's forces, with a negative curvature along its mode. DFT relaxations from its two sides gave the structures before and after it. Those could stop at 0.05 eV/Å, so either may be a shelf and no true minimum.", "top_above_the_reactants_eV": {"rev-vdW-DF2": 1.74, "r²SCAN+rVV10": 1.65, "optB88-vdW": 1.76, "RPBE": 2.06, "range": "0.41 eV, 23% of their mean size (0.11 eV without RPBE)"}, "reaction_energy_eV": {"rev-vdW-DF2": 1.29, "r²SCAN+rVV10": 1.03, "optB88-vdW": 1.31, "RPBE": 1.68, "range": "0.65 eV, 49% of their mean size (0.28 eV without RPBE)", "signs": "agree"}, "rates": {"about": "By transition-state theory, at kT/h over the highest in free energy of the top and the two sides, with no tunnelling, diffusion or count of equivalent paths. Where two fragments meet, a constant is per site, and is to be multiplied by both coverages. The adsorbate's atoms vibrate harmonically on a rigid slab, with imaginary modes and those under 50 cm⁻¹ raised to that, which understates the entropy of what is loosely bound.", "°C": [200, 300, 400], "forward": {"rev-vdW-DF2_zero_point_change_to_the_top_eV": -0.06, "rev-vdW-DF2_prefactor_over_the_top_at_300_°C_per_s": "3.3e+12", "log10_rate_constant_per_s": {"rev-vdW-DF2": [-5.4, -2.2, 0.0], "r²SCAN+rVV10": [-4.4, -1.4, 0.7], "optB88-vdW": [-5.6, -2.4, -0.1], "RPBE": [-8.8, -5.0, -2.4], "range": [4.4, 3.6, 3.1], "range_without_RPBE": [1.2, 1.0, 0.8]}}, "backward": {"rev-vdW-DF2_zero_point_change_to_the_top_eV": -0.01, "rev-vdW-DF2_prefactor_over_the_top_at_300_°C_per_s": "7.9e+12", "log10_rate_constant_per_s": {"rev-vdW-DF2": [8.1, 9.0, 9.6], "r²SCAN+rVV10": [6.4, 7.6, 8.4], "optB88-vdW": [8.2, 9.1, 9.7], "RPBE": [9.0, 9.7, 10.2], "range": [2.6, 2.1, 1.8], "range_without_RPBE": [1.8, 1.5, 1.3]}}}, "in_rev-vdW-DF2": {"apart": {"BN(C(CH3)(NCH3))(CH3)*": "B to 3 Ni; N to 1 Ni", "B*": "B to 3 Ni", "Me-amd*": "N to 1 Ni; N to 2 Ni"}, "along_the_path": {"before": {"eV_against_the_top_on_the_structures_mesh": -1.74, "parting_B1–N2_Å": 1.45, "bonded": "B to 3 Ni; N to 1 Ni"}, "top": {"eV_against_the_top_on_the_structures_mesh": 0.0, "parting_B1–N2_Å": 2.42, "bonded": "B to 4 Ni; N to 1 Ni (×2)"}, "after": {"eV_against_the_top_on_the_structures_mesh": -0.4, "parting_B1–N2_Å": 4.12, "bonded": "B to 3 Ni; N to 2 Ni; N to 1 Ni"}}, "at_the_top": {"bonds_to_the_slab_Å": {"B1–Ni(s)": [1.81, 1.81, 2.12, 2.24], "N2–Ni(s)": [1.94], "N12–Ni(s)": [1.92]}, "own_bonds_Å": {"N2–C3": 1.46, "N2–C7": 1.34, "C7–C8": 1.51, "C7–N12": 1.33, "N12–C13": 1.46}, "bader_charge_e": -0.21, "bader_charges_e": {"B1": 0.13, "N2": -1.08, "C3": 0.33, "C7": 1.02, "C8": 0.02, "N12": -1.08, "C13": 0.32}, "work_function_eV": {"clean": 5.33, "with_it": 3.9}, "d_band_centre_of_the_bonded_atoms_when_clean_eV": -1.46, "moment_of_the_cell_μB": {"clean": 41.45, "with_it": 39.68}, "largest_move_of_a_slab_atom_Å": 0.27, "wavenumbers_cm-1": "154i 65 71 85 104 118 173 189 226 235 252 272 362 435 511 523 551 617 637 810 959 1001 1022 1065 1077 1096 1124 1140 1347 1359 1370 1400 1406 1422 1423 1430 1435 1461 1477 2872 2889 2921 2947 2949 2960 2965 3032 3063", "structure_Å": "B1 0.00 0.00 1.02; N2 -1.90 -0.97 2.16; C3 -1.39 -2.10 2.93; H4 -0.64 -2.62 2.33; H5 -0.90 -1.77 3.86; H6 -2.19 -2.82 3.17; C7 -2.62 -0.02 2.77; C8 -2.88 -0.12 4.26; H9 -3.82 0.37 4.54; H10 -2.94 -1.17 4.57; H11 -2.07 0.36 4.83; N12 -3.11 1.01 2.08; C13 -3.76 2.09 2.83; H14 -4.79 1.83 3.13; H15 -3.84 2.98 2.17; H16 -3.18 2.40 3.71; Ni(s) -0.64 1.32 -0.04; Ni(s) 0.81 -1.22 -0.04; Ni(s) 1.78 1.03 0.12; Ni(s) -1.70 -1.00 0.23; Ni(s) -3.09 1.12 0.17"}}, "run_times": ["a search for a fragment's poses with the learned potential PET-MAD (80 atoms): 864 s on 16 vCPUs (Intel Xeon).", "a search for a step's saddles with the learned potential PET-MAD (80 atoms): 1,305 s on 16 vCPUs (Intel Xeon).", "rev-vdW-DF2 search for a saddle and its ends in our DFT code, with the learned potential PET-MAD choosing the steps, 2 runs (80 atoms): 912 to 1,627 s each on 16 vCPUs (AMD EPYC, Intel Xeon).", "rev-vdW-DF2 relaxation of a slab in our DFT code (64 atoms): 78 s on 16 vCPUs (AMD EPYC).", "rev-vdW-DF2 single point on a slab in our DFT code, with a search for lower electronic states, 3 runs (64 to 80 atoms): 123 to 534 s each on 16 vCPUs (AMD EPYC, Intel Xeon).", "r²SCAN+rVV10 single point on a slab in our DFT code, with a search for lower electronic states, 2 runs (64 to 80 atoms): 700 to 859 s each on 16 vCPUs (AMD EPYC).", "optB88-vdW single point on a slab in our DFT code, with a search for lower electronic states, 2 runs (64 to 80 atoms): 343 to 463 s each on 16 vCPUs (Intel Xeon).", "RPBE single point on a slab in our DFT code, with a search for lower electronic states, 2 runs (64 to 80 atoms): 187 to 196 s each on 16 vCPUs (AMD EPYC, Intel Xeon).", "searches for saddles and their ends with a learned potential, and not DFT (80 atoms): 22 s on one shared H100.", "rev-vdW-DF2 force constants of an adsorbate by finite differences in our DFT code, 3 runs (80 atoms): 810 to 967 s each on 16 vCPUs (AMD EPYC)."]}